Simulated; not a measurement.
{"formula": "Hg2MoF5", "space_group": "C2/m", "property": "relaxed structure and formation energy", "method": {"name": "r²SCAN+U (U = 2.7 eV on Mo)", "program": "our DFT code", "known_error": "On oxides and halides with a U in our tests, it missed measured formation enthalpies by 0.03 eV per atom and volumes by 1% on average. Its competing phases and elements may have used any of our builds. Put on one zero, their energies agreed within 0.13 meV per atom in nine of ten, but about one magnetic run in fifty ended in another state."}, "notes": ["DFT took every step of the relaxation. No distortion of lower symmetry was looked for, except any that an order of spins or orbitals brings, so the crystal may be unstable against one.", "The values with spin–orbit coupling rest on a further run, with no atom moved and the spins started along c. All the others leave it out. In our tests on six compounds, our DFT code and VASP differed by 0.01 eV per atom on average in the coupling's effect on the formation energy.", "The hull is built from a list of measured and predicted phases of these elements, in the same method. Most of those were relaxed by a learned potential and then loosely by DFT, which in a few left the potential's cell as it was.", "The energies of the metals with a U, and of O₂, F₂ and Cl₂, each have a shift that is fitted to measured formation enthalpies.", "In our tests on fluorides of Cr and Co, the method favoured the metal's higher valence by about 0.2 eV per metal atom, which bears on the energy above the hull.", "The states at the Fermi level are averaged over about 0.1 eV.", "A label such as F1 counts that element's sites, in the structure's order.", "The formation energy is relative to solid Hg, Mo's fitted energy and F₂'s fitted energy.", "Our list of phases has no other structure of this formula, so none was compared.", "r²SCAN+U can choose the wrong magnetic order, or give one to a crystal that really has none."], "caution": "Some of these results are doubtful; see the notes after them.", "structure": {"cell": {"a": 9.714, "b": 7.92, "c": 4.184, "beta": 113.41}, "sites": [["Hg", "4i", 0.098, 0, 0.8396], ["Mo", "2b", 0, 0.5, 0], ["F", "2d", 0, 0.5, 0.5], ["F", "8j", 0.1571, 0.3315, 0.1379]], "relaxed_in": "r²SCAN+U (U = 2.7 eV on Mo)", "before_relaxation": {"source": "a calculated one from the Alexandria database", "space_group": "C2/m", "cell": {"a": 4.262, "b": 12.714, "c": 6.495, "beta": 108.81}, "sites": [["Hg", "4g", 0, 0.1793, 0], ["Mo", "2c", 0, 0, 0.5], ["F", "2d", 0, 0.5, 0.5], ["F", "4h", 0, 0.1528, 0.5], ["F", "4i", 0.1446, 0, 0.824]]}}, "values": {"formation_energy_eV_per_atom": -1.98, "energy_above_hull_meV_per_atom": 101, "band_gap_eV": 0.0, "states_at_fermi_level_per_eV_per_atom": 0.18, "unenhanced_sommerfeld_coefficient_mJ_per_K2_per_mol_of_atoms": 0.43, "density_g_per_cm3": 6.66, "volume_Å3_per_atom": 18.46, "magnetic_order": "antiferromagnetic", "kind_of_order_is_decided_in_this_method": true, "net_moment_μB_per_formula_unit": 0.0, "formation_energy_with_spin_orbit_eV_per_atom": -1.969, "band_gap_with_spin_orbit_eV": 0.0, "states_at_fermi_level_with_spin_orbit_per_eV_per_atom": 0.18, "dimensions_of_bonding": 3, "is_polar": false, "nearest_neighbours_Å": {"Mo–F": 1.93, "Hg–F": 2.7}, "neighbours": {"Hg": "4 F (2 at 2.70 and 2 at 2.87 Å) and 2 Hg at 2.72 and 2.73 Å [HgF₄, all to one side, with angles of 59, 61, 115 and 133°]", "Mo": "6 F (4 at 1.93 and 2 at 2.09 Å) [MoF₆ octahedron]", "F1": "2 Mo at 2.09 Å (180° apart)", "F2": "1 Mo at 1.93 Å and 2 Hg at 2.70 and 2.87 Å"}, "shortest_distances_of_other_pairs_Å": {"Hg–Mo": 3.69}, "lowest_mixture_of_other_formulas": [{"formula": "HgF", "space_group": "I4/mmm", "share_of_atoms": 0.5, "formation_energy_eV_per_atom": -1.368, "structure_is_from": "the Materials Project"}, {"formula": "MoF3", "space_group": "R-3c", "share_of_atoms": 0.5, "formation_energy_eV_per_atom": -2.795, "structure_is_from": "the Materials Project"}], "energy_above_that_mixture_meV_per_atom": 101}, "notes_on_the_results": {"notes": ["Through its 4 F, Hg shares edges with 2 Hg and 1 Mo, and corners with 2 Mo. Through its 6 F, Mo shares edges with 2 Hg, and corners with 4 Hg and 2 Mo (Mo–F–Mo 180°).", "Started from a learned potential's guess instead, DFT relaxes the crystal into another form, which isn't clearly lower.", "Occupations of the d shells' natural orbitals, out of 1 for each spin, with U = 2.7 eV on Mo: Mo, majority 0.97 × 2, 0.32, 0.31, 0.24 and minority 0.28, 0.23, 0.18, 0.14, 0.13.", "The electrons with a U may settle in several states, and this is the lowest that a search found in this cell.", "It has no gap, as the valence and conduction bands overlap, by at least 0.23 eV.", "With spin–orbit coupling it has no gap, as the valence and conduction bands overlap by at least 0.22 eV. Without it there is none, as they overlap by at least 0.23 eV. The two overlaps come from different k-points, so a change in them needn't all be the coupling's.", "The crystal comes out as a metal with its U, which suits insulators: a U favours moments, and an order of charges or orbitals that would open a gap can be missed."]}, "run_times": {"relaxation_and_ground_state": ["The learned potential PET-MAD, first guess at the structure, which DFT may not use (8 atoms): 17 s on 4 vCPUs (Intel Xeon).", "Our DFT code, r²SCAN+U single point, 23 runs: from 6 s (8 atoms, 60 k-points, spin-polarised) to 41 s (8 atoms, 160 k-points, spin-polarised, light settings) on 4 vCPUs, summing to 7.0 min.", "Our DFT code, r²SCAN+U single point, 23 runs (spin-polarised, light settings): from 5 s (16 atoms, 60 k-points) to 40 s (32 atoms, 40 k-points) on 16 vCPUs, summing to 4.3 min.", "Our DFT code, r²SCAN+U search for the lowest filling of the orbitals, 5 runs (spin-polarised, light settings): from 19 s (16 atoms, 12 k-points) to 2.2 min (8 atoms, 24 k-points) on 4 vCPUs (Intel Xeon), summing to 6.4 min.", "Our DFT code, r²SCAN+U relaxation, 26 runs: from 5 s (8 atoms, 108 k-points, spin-polarised, 2 steps) to 4.6 min (16 atoms, 336 k-points, spin-polarised, 6 steps) on 16 vCPUs, summing to 31 min.", "Our DFT code, r²SCAN+U single point with band energies, 2 runs (16 atoms, 280 k-points, spin-polarised): 26 s (bands at 88 k-points) and 50 s (bands at 480 k-points) on 16 vCPUs (AMD EPYC).", "Our DFT code, r²SCAN+U single point with density of states (16 atoms, 75 k-points, 600-point k-mesh for the density of states, spin-polarised): 68 s on 16 vCPUs (Intel Xeon).", "Our DFT code, r²SCAN+U+SOC single point with density of states (16 atoms, 75 k-points, 600-point k-mesh for the density of states): 12 min on 16 vCPUs (Intel Xeon).", "Our DFT code, r²SCAN+U+SOC single point with band energies (16 atoms, 75 k-points, bands at 11 k-points): 53 s on 16 vCPUs (Intel Xeon).", "Together these used 14 vCPU-hours."]}}